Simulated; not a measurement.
{"formula": "RbLaTa2O7", "space_group": "P4/mmm", "property": "electronic permittivity and Born charges", "method": {"name": "HSE06 perturbation theory, with the ions held, on the structure from r²SCAN", "program": "dft", "known_error": "In our tests of HSE06 on 19 crystals without moments, the electronic permittivity was typically 2% from the measured one, and at worst 35% too low."}, "notes": ["The indices and the reflectance, at normal incidence, hold well below the gap and above the vibrations, and the polarisability is by Clausius and Mossotti's relation. A single permittivity is a mean over directions, and the single index and the reflectance follow from the mean electronic permittivity. The principal indices are listed lowest first, and the birefringence is their spread.", "Tensors have x along a and y in the plane of a and b, and a Born tensor is that of the atom at its site's listed position, with a row for each direction of the field. An element's sites are numbered in the structure's order.", "The structure's stability wasn't tested in HSE06.", "The values leave out spin–orbit coupling.", "The remaining notes are on the crystal's structure and ground state.", "The gap in r²SCAN is typically 20 to 30% too narrow, by our tests."], "values": {"electronic_permittivity": 3.64, "refractive_index": 1.91, "principal_refractive_indices": [1.836, 1.941, 1.941], "birefringence": 0.106, "reflectance_below_the_gap": 0.097, "electronic_polarisability_Å3_per_formula_unit": 18.8, "electronic_permittivity_tensor": [[3.77, 0, 0], [0, 3.77, 0], [0, 0, 3.37]], "born_charges_e": [{"site": "Rb", "mean": 1.41, "tensor": [[1.25, 0, 0], [0, 1.25, 0], [0, 0, 1.74]]}, {"site": "La", "mean": 3.94, "tensor": [[4.42, 0, 0], [0, 4.42, 0], [0, 0, 3.0]]}, {"site": "Ta", "mean": 5.88, "tensor": [[6.42, 0, 0], [0, 6.42, 0], [0, 0, 4.81]]}, {"site": "O1", "mean": -2.64, "tensor": [[-2.64, 0, 0], [0, -2.64, 0], [0, 0, -2.63]]}, {"site": "O2", "mean": -1.85, "tensor": [[-1.13, 0, 0], [0, -1.13, 0], [0, 0, -3.29]]}, {"site": "O3", "mean": -2.69, "tensor": [[-4.92, 0, 0], [0, -1.87, 0], [0, 0, -1.29]]}]}, "structure": {"cell": {"a": 3.876, "c": 11.238}, "sites": [["Rb", "1a", 0, 0, 0], ["La", "1b", 0, 0, 0.5], ["Ta", "2h", 0.5, 0.5, 0.2961], ["O", "1d", 0.5, 0.5, 0.5], ["O", "2h", 0.5, 0.5, 0.1375], ["O", "4i", 0, 0.5, 0.3345]], "relaxed_in": "r²SCAN", "starting_structure": "a calculated one from the Materials Project"}, "ground_state": {"method": "r²SCAN", "program": "dft", "energy_above_hull_meV_per_atom": 14, "magnetic_order": "none"}, "run_times": {"this_property": ["HSE06 single point (11 atoms, 32 k-points): 23 s on 16 vCPUs (Intel Xeon).", "HSE06 DFPT permittivity and Born charges with their ground state (11 atoms, 32 k-points, further k-points of its own for the field's response): 51 s on 16 vCPUs (Intel Xeon).", "Together these used 20 vCPU-minutes."]}}